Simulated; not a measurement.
{"formula": "SnS2", "space_group": "P-3m1", "property": "refractive index and optical absorption", "method": {"name": "r²SCAN+rVV10 by independent particles, moved to HSE06's gap, without excitons, local fields, phonons or spin–orbit coupling", "program": "dft", "known_error": "In our tests on 54 crystals with direct gaps over 1.2 eV, it missed the refractive index measured below the gap by 3% on average, while Abbe numbers were about a quarter too high, and absorption near the edge was often only half the measured."}, "notes": ["Local fields would lower the index and the absorption most for light polarised perpendicular to its layers. In our tests on four layered semiconductors, that index less the one within the layers was 0.2 to 0.6 too high, so a large birefringence may be half the real one, and a small one many times too small or of the wrong sign.", "The onsets share the error of HSE06's gap. In our tests on 150 semiconductors to which it gave 1 to 4 eV, HSE06 missed the measured gap by 0.3 eV on average, and was up to about 1 eV too narrow in ionic ones.", "Coordinates of k are in the reciprocal axes of the conventional cell.", "The remaining notes are on the crystal's structure and ground state.", "The gap in r²SCAN+rVV10 is typically 20 to 30% too narrow, by our tests."], "caution": "Some of these results are doubtful; see the notes after them.", "structure": {"cell": {"a": 3.661, "c": 5.965}, "sites": [["Sn", "1a", 0, 0, 0], ["S", "2d", "1/3", "2/3", 0.2455]], "relaxed_in": "r²SCAN+rVV10", "starting_structure": "a calculated one from the Materials Project"}, "values": {"refractive_index_at_long_wavelengths": 2.64, "electronic_permittivity": 6.98, "refractive_index_at_589_nm": 2.84, "refractive_index_at_589_nm_by_polarisation": {"across c": 2.87, "along c": 2.77}, "birefringence_at_long_wavelengths": 0.122, "birefringence_at_589_nm": 0.105, "abbe_number": null, "onset_of_direct_absorption_at_1_per_μm_eV": 2.77, "onset_above_band_gap_eV": 0.45, "onset_of_direct_absorption_at_10_per_μm_eV": 3.05, "direct_absorption_at_589_nm_per_μm": 0, "efficiency_of_an_ideal_solar_cell_0.5_μm_thick_by_direct_absorption_percent": 6.2}, "measured": ["Measured: electronic permittivity 7.6 (in the basal plane, infrared reflectivity).", "Measured: electronic permittivity 7.6 (in the basal plane).", "Measured: refractive index 2.85 (at 589 nm, middle principal value).", "Measured: refractive index 2.85 (in the basal plane).", "Measured: refractive index 2.16 (along c).", "Measured: refractive index 2.72 (CdI2 type, single crystal, at 2100 nm, in the basal plane, 300 K, reflectivity).", "Measured: size of the birefringence 0.69 (CdI2 type, single crystal, at 690 nm)."], "ground_state": {"method": "r²SCAN+rVV10", "program": "dft", "energy_above_hull_meV_per_atom": 0, "magnetic_order": "none"}, "notes_on_the_results": {"notes": ["Every transition is moved up by 0.54 eV, which makes the least direct gap 2.74 eV, as in HSE06. The band gap in HSE06 is 2.32 eV, and without phonons nothing is absorbed between the two.", "The transition across r²SCAN+rVV10's least direct gap, at a point near k = (0, 0.46, 0.24), is weak: its Kane energy 2|p|²/m is 0.19 eV, as a mean over polarisations (0.29 across c and 0.00 along c). The first transition at that point whose mean Kane energy is 1 eV or more lies 2.09 eV higher.", "The polarisations' onsets lie close together: their spread, from where one reaches 1 per μm to where all do, is 0.04 eV.", "Up to 10 eV, the mean ε₂, smoothed, has peaks of 4.1 at 3.8 eV, 11 at 5.2 eV and 14 at 6.5 eV.", "The mean index rises by 0.2012 from 656 to 486 nm, for an Abbe number of 9.1, which doesn't count, since the crystal absorbs at or near those wavelengths.", "Sunlight (AM1.5G) offers 8.7 mA/cm² above the band gap of 2.32 eV, of which a film 500 nm thick on a mirror, with no reflection at its front, absorbs 3.4. With only the radiative loss of a perfect absorber with that gap, a film's efficiency would be 6.2%. That counts only direct absorption. With so indirect a gap a real film also absorbs with a phonon's help, as silicon does, and could be far more efficient."]}, "run_times": {"this_property": ["HSE06 single point with band energies (3 atoms, 196 k-points, bands at 3 k-points): 23 s on 16 vCPUs (AMD EPYC).", "r²SCAN+rVV10 single point with independent-particle optics, 2 runs (3 atoms, 288 k-points): 6 s (1 k-point for the optics, 6 empty bands) and 23 s (14 empty bands) on 4 vCPUs.", "Together these used 8.1 vCPU-minutes."]}}